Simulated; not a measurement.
{"formula": "Ti5In4Al", "space_group": "P4/mmm", "property": "magnetic ground state among collinear orders", "method": {"name": "r²SCAN", "program": "dft", "known_error": "On metals with no moment on V to Ni or in an f shell in our tests, it told rightly whether a magnet has a net moment or is an antiferromagnet in 4 of 7, gave moments to 7 of 18 that have no magnetic order, and made weak magnets' moments several times too large. Its competing phases and elements may have used any of our builds. Put on one zero, their energies agreed within 0.13 meV per atom in nine of ten, but about one magnetic run in fifty ended in another state."}, "notes": ["The moments are spins alone, and a site's is that within a sphere whose radius is about 0.4 of its atom's shortest bond.", "A label such as Ti1 counts that element's sites, in the structure's order.", "r²SCAN can give a metal moments that are too large, or that the real one lacks, and can choose the wrong order."], "caution": "Some of these results are doubtful; see the notes after them.", "values": {"magnetic_order": "antiferromagnetic", "kind_of_order_is_decided_in_this_method": false, "net_moment_μB_per_formula_unit": 0.0, "site_moments_μB": {"Ti1": [0.83, -0.83], "Ti2": [0.9, -0.9]}, "list_of_orders": [{"order": "the ground state's order (spins opposed in half of the Ti1–Ti1 pairs at 2.95 Å and all of the Ti1–Ti2 pairs at 4.34 Å)", "energy_meV_per_magnetic_atom": -3.7}, {"order": "spins opposed in none of the Ti1–Ti1 pairs at 2.95 Å, all of the Ti3–Ti3 pairs at 3.75 Å and all of the Ti1–Ti2 pairs at 4.34 Å", "energy_meV_per_magnetic_atom": -2.5}, {"order": "spins opposed in all of the Ti1–Ti1 pairs at 2.95 Å, all of the Ti3–Ti3 pairs at 3.75 Å and all of the Ti1–Ti2 pairs at 4.34 Å (0.5 to 0.8 μB on Ti)", "energy_meV_per_magnetic_atom": -1.8}, {"order": "parallel spins", "energy_meV_per_magnetic_atom": 0}]}, "structure": {"cell": {"a": 2.943, "c": 21.397}, "sites": [["Ti", "1a", 0, 0, 0], ["Ti", "2g", 0, 0, 0.2051], ["Ti", "2g", 0, 0, 0.4116], ["In", "2h", 0.5, 0.5, 0.1024], ["In", "2h", 0.5, 0.5, 0.3081], ["Al", "1d", 0.5, 0.5, 0.5]], "relaxed_in": "r²SCAN", "starting_structure": "a calculated one from the Alexandria database"}, "ground_state": {"method": "r²SCAN", "program": "dft", "energy_above_hull_meV_per_atom": 5}, "notes_on_the_results": {"notes": ["By their coarse meshes of k-points, the list's energies can be several meV off.", "The magnetic order is undecided, since the lowest states are too close to rank with confidence. One of them has a net moment of 1.9 μB per formula unit, and the values are for another. Spins are opposed in half of the Ti1–Ti1 pairs at 2.94 Å and in half of the Ti2–Ti2 pairs at 2.94 Å.", "This is the lowest state found from 12 collinear starts. The list's distances and energies, per magnetic atom, are from rougher runs with fewer k-points, on the structure relaxed from parallel spins. With the two compared states relaxed and with the full k-points, this state lies 3.6 meV per magnetic atom below parallel spins. The list leaves out further states, from −0.8 up. The atoms that count as magnetic here are 3/5 of the Ti.", "In its magnetic order, a distortion strains the crystal by up to 0.5%, which is averaged out in the structure that is given."]}}